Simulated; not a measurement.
{"formula": "SrFeO2Br", "space_group": "C2/m", "property": "magnetocrystalline anisotropy and orbital moments", "method": {"name": "r²SCAN with spin–orbit coupling, in the projected form, by second variation", "program": "dft", "known_error": "On insulators with first-row d³ or high-spin d⁵ ions in our tests, it missed the measured anisotropy by up to 0.35 meV per magnetic atom. On eight of those in the DFT code, second variation missed by up to 0.13 meV, which was half of that crystal's measured value, and gave the wrong sign for one with a tiny anisotropy. r²SCAN has no unique form for spins that can tilt. On 60 random magnets with small cells, in the DFT code but with older PAW data and coarser k-meshes, the spin–orbit part in its multicollinear form, which we trust less, differed from the projected form's by a median of 21%, and had the other sign for 6. In the projected form, second variation came within 10% of self-consistent runs for 56 of the 58 of those that had both."}, "notes": ["The anisotropy is for 0 K, and includes the dipolar energy. We haven't tested the orbital moments against measurements.", "An element's sites are numbered as they come in the structure.", "The remaining notes are on the crystal's structure and ground state.", "In our tests on oxides, the gap in r²SCAN with a U missed measured ones by 0.5 eV on average, and was about as often too wide as too narrow.", "r²SCAN+U can choose the wrong magnetic order, or give one to a crystal that really has none."], "caution": "Some of these results are doubtful; see the notes after them.", "values": {"anisotropy_constant_MJ_per_m3": 0.12, "anisotropy_energy_meV_per_magnetic_atom": 0.071, "easy_axis": "[0.44 1 −0.31]", "hard_axis": "[0.79 −0.20 1]", "direction_is_clear_of_the_known_error": false, "orbital_moments_μB": {"spins along [0.44 1 −0.31]": {"Fe": 0.018}, "spins along [−0.17 1 0.18]": {"Fe": 0.017}}}, "structure": {"cell": {"a": 10.238, "b": 3.959, "c": 9.675, "beta": 102.49}, "sites": [["Sr", "4i", 0.1024, 0, 0.2764], ["Fe", "4i", 0.3622, 0, 0.9996], ["O", "4i", 0.183, 0, 0.0432], ["O", "4i", 0.4783, 0, 0.8573], ["Br", "4i", 0.1629, 0, 0.6241]], "relaxed_in": "r²SCAN+U (U = 2.5 eV on Fe)", "starting_structure": "a calculated one, made by putting other elements into a structure from the Materials Project or the Crystallography Open Database and relaxing it with the learned potential PET-OMat"}, "ground_state": {"method": "r²SCAN+U", "program": "dft", "energy_above_hull_meV_per_atom": 19, "magnetic_order": "antiferromagnetic"}, "notes_on_the_results": {"notes": ["In the calculated order, spins are opposed in all of the Fe–Fe pairs at 2.82 Å and in half at 3.03 Å. The real crystal's pattern can be another.", "Spin–orbit coupling is added to the collinear state by second variation. In r²SCAN the spin moments within atomic spheres are Fe ±3.71, O1 ±0.13, O2 ±0.06 μB. This calculation leaves out the U, so its moments and gap differ from the ground state's. Without spin–orbit coupling, and on a rough k-mesh, the gap is about 1.8 eV.", "The easiest direction comes out as [0.44 1 −0.31]. Spins along [−0.17 1 0.18] cost 0.071 meV per magnetic atom more, and along [0.79 −0.20 1], the hardest, 0.244. The barrier between the first two is K = 0.118 MJ/m³. In our tests on insulators semilocal functionals have missed by as much as this K, so which direction is easiest is in some doubt. The order has less symmetry than the crystal, and this is for the domain whose spins are reversed by the shortest step along [110] and kept by that along [1 −1 0].", "In meV per magnetic atom, the energy along [−0.17 1 0.18] less that along [0.44 1 −0.31] is made of +0.019 from spin–orbit coupling in second variation and +0.052 from the dipolar fields between the atoms (without a sample's shape). Half the change in each element's spin–orbit energy is Sr −0.003, Fe +0.023, O −0.002, Br +0.002. That splits what two elements cause together equally between them, and would add up to the first part if second order were exact.", "Orbital moments are means over a site's atoms, projected on orthogonalised (Löwdin) atomic orbitals, in second variation, and positive where parallel to the atom's spin.", "The dipolar part is summed over the spin density of the run without spin–orbit coupling. It leaves out each atom's field on itself, taking an atom to be all the points that lie nearest to it. With touching spheres as the atoms, it would be +0.049 meV per magnetic atom, in place of +0.052.", "In its projected form, r²SCAN sees the spin density only along the direction that is being tested, so a tilt of the spins away from that direction has no exchange field.", "The finest k-mesh has 240 points, with a smearing of 0.05 eV. The directions are compared by their free energies at that smearing. The PAW data and the cutoff, of 594 eV, are the defaults of the DFT code.", "The remaining notes are on the crystal's structure and ground state.", "In its magnetic order, a distortion shifts atoms by up to 0.01 Å, which is averaged out in the structure that is given."]}, "run_times": {"this_property": ["r²SCAN single point (20 atoms, 30 k-points, spin-polarised): 27 s on 4 vCPUs (Intel Xeon).", "NumPy and SciPy, dipolar sum over the spin density: 16 s on 4 vCPUs (Intel Xeon).", "r²SCAN single point with force-theorem magnetic anisotropy, continued from the converged state, 2 runs (20 atoms, 30 k-points, spin-polarised): 99 s and 6.8 min (240-point k-mesh for the non-self-consistent bands) on 4 vCPUs (Intel Xeon).", "Together these used 37 vCPU-minutes."]}}